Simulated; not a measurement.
{"capacitor": "A film of polar (Pca2₁) Hf₀.₅Zr₀.₅O₂ (001), 8 cation planes thick, at the polar bulk's lattice, between Ti-ended TiN(111) electrodes, with Al in place of the metal of the electrode's first plane at the top face", "model": "It's a periodic stack at 0 K, which starts as one domain with abrupt, coherent interfaces, though the search may move their outermost anions. One slab of the electrode joins the film's top to the next image's bottom, which shorts the capacitor. The cell's area is 79.2 Å², each plane has 6 of the film's cations, and the electrodes are strained onto it. The alloy is one ordered arrangement, with the same composition in every layer, so its gap can differ from a random alloy's. Unless a change is named, the film starts stoichiometric, with each face ending in half of a plane of O, one for each outermost cation. Polarisation is counted from the cubic fluorite's, with every O kept between its two planes of cations.", "method": "Plane-wave PAW DFT in VASP 6.6.1 at 520 eV, with 2 irreducible k-points, Gaussian smearing of 0.15 eV and no spin. For each face the learned potential PET-MAD proposed structures, from a basin-hopping search of the registry and the outermost atoms' places, at one orientation of the electrode. Where it found several low ones, they were ranked by three DFT steps each, in a film of 6 cation planes whose middle was held as in the bulk. The whole stack's atoms and its third cell vector were then relaxed in r²SCAN+rVV10, with PET-MAD proposing the steps. Every other method is a single point on that structure. A barrier is the distance from the Fermi level to the film's band edge, extrapolated to its outermost cations along the straight line of the electrostatic potential at its middle's atoms, whose slope is the field. In a polar (001) fluorite that line is fitted with a tail from each face, which falls to 31% a plane, so its field is the one that the middle would have without the faces' distortions. r²SCAN+rVV10's edges are those of a crystal that repeats the film's middle, on a Γ-centred mesh and without spin–orbit coupling. Each other method's edges are those, moved by its difference from r²SCAN+rVV10 in the bulk. r²SCAN+rVV10, PBEsol, LDA and RPBE, whose gaps are too small, are each self-consistent in the whole stack, as is TASK, whose gap is wider. The values with HSE06's edges keep r²SCAN+rVV10's potential and Fermi level in the stack. The polarisation is the Berry phase of the crystal that repeats the middle, and the displacement field adds the electrons' response to the film's field, by PBEsol's optical permittivity. A layer's offset is null where it lacks a fifth or more of the bulk's anions. A contact is a pair within 1.2 times the sum of its covalent radii, and isn't a bond where anions lie between two metals.", "known_errors": "These ideal interfaces miss our marks against measured ones, which are rough, oxidised and full of defects. Our 52 barriers with HSE06's edges are a mean of 0.6 eV (28%) off, counting three that we couldn't calculate as wholly wrong, and their changes between electrodes 0.47 eV (94%), with 71% of signs right. In GaN the Fermi level always came out too near the valence band, by up to 1.2 eV. In our own tests, HSE06 in the whole stack differed from its edges alone by a mean of 0.15 eV, and by up to 0.7 (25%). An electrode twice as thick moved two stacks' barriers by up to 0.07 eV (3%), and Quantum ESPRESSO matched VASP's PBEsol barriers to a mean of 0.01 eV (under 1%). The barriers' changes on switching also miss our mark. Eight are a mean of 0.7 eV (130%) from measured ones, which is worse than guessing no change. SrRuO₃'s screening length on BaTiO₃ is 2.1 and 3.4 times two measured ones. An electrode twice as thick moved two stacks' changes by 0.05 eV (14 and 10%). The four built-in voltages that we checked against measurements were a mean of 1.3 V (about 190%) off, and two had the wrong sign. These energies have no measured values to be checked against. Faces of nearly the same energy can have very different barriers, and the search can miss a lower one. Between HfO₂, Hf₀.₅Zr₀.₅O₂ and ZrO₂ on one electrode, beyond the usual shift between those films, 30% of the barriers differed by over 0.25 eV (14% of their mean), and the worst by 2.5 eV, which can reverse the change on switching. So such a difference may come from the face that was found, and not from the film or electrode.", "numerical_checks": {"polarised_upwards": "The relaxation took 15 DFT points, and left a largest force of 0.041 eV/Å. With the faces' tails fitted, r²SCAN+rVV10's voltage across the film, as the top's barrier less the bottom's, is -0.72 V, where a plain line gives -0.52. A single point with spin ended with moments of up to 0.27 µB, on Ti, and an energy 0.030 eV a cell lower. A finer k-mesh moves PBEsol's barriers by up to 0.035 eV (0.9% of its gap), and the voltage across the film from -0.598 to -0.561 V (by 6%). Spin moves r²SCAN+rVV10's barriers by up to 0.043 eV (0.9% of its gap), and the voltage across the film from -0.718 to -0.665 V (by 7%).", "polarised_downwards": "The relaxation took 10 DFT points, and left a largest force of 0.026 eV/Å. With the faces' tails fitted, r²SCAN+rVV10's voltage across the film, as the top's barrier less the bottom's, is 0.44 V, where a plain line gives 0.19. A single point with spin ended with moments of up to 0.26 µB, on Ti, and an energy 0.077 eV a cell lower. A finer k-mesh moves PBEsol's barriers by up to 0.003 eV (0.1% of its gap), and the voltage across the film from 0.348 to 0.352 V (by 1%). Spin moves r²SCAN+rVV10's barriers by up to 0.018 eV (0.4% of its gap), and the voltage across the film from 0.437 to 0.411 V (by 6%)."}, "doubts": ["Some of these results are doubtful; see the notes after them."], "the_film's_bulk": {"lattice": "stress-free", "atoms_in_its_cell": 12, "that_cell's_r²SCAN+rVV10_edges_A": [5.245, 5.035, 5.057], "angles_deg": [90.0, 90.0, 90.0], "gaps_eV": {"r²SCAN+rVV10": 4.59, "PBEsol": 4.03, "LDA": 3.97, "RPBE": 4.14, "TASK": 5.33, "HSE06": 5.75}, "the_polar_phase's_r²SCAN+rVV10_polarisation_across_the_film_uC_per_cm2": 54.7, "its_PBEsol_optical_permittivity": 5.22}, "the_electrodes": {"crystal": "rock-salt TiN", "face": "Ti-ended TiN(111)", "r²SCAN+rVV10_bulk_a_b_c_A": [4.222, 4.222, 4.222], "principal_strains_to_fit_the_film_percent": [1.4, 1.2], "atomic_planes": 7, "atoms_in_its_first_plane": {"Ti": 10}}, "on_switching": {"about": "Each polarity has its own lowest interfaces, so these include any change in their bonding or registry, which a real electrode may not follow. The effective screening length is ε₀ times the barrier's change over the displacement field's, and is negative where that bonding outweighs the imperfect screening.", "the_bottom_electrode": {"electron_barrier_with_the_polarisation_pointing_away_less_towards_it_eV": {"r²SCAN+rVV10": 0.61, "PBEsol": 0.52, "LDA": 0.51, "RPBE": 0.56, "TASK": 0.71, "the_methods_agree_in_sign": "yes", "PBEsol_on_a_finer_k-mesh": 0.49, "r²SCAN+rVV10_with_spin": 0.56}, "r²SCAN+rVV10_effective_screening_length_A": 0.056}, "the_top_electrode": {"electron_barrier_with_the_polarisation_pointing_away_less_towards_it_eV": {"r²SCAN+rVV10": 0.54, "PBEsol": 0.42, "LDA": 0.39, "RPBE": 0.49, "TASK": 0.69, "the_methods_agree_in_sign": "yes", "PBEsol_on_a_finer_k-mesh": 0.43, "r²SCAN+rVV10_with_spin": 0.52}, "r²SCAN+rVV10_effective_screening_length_A": 0.05}, "built-in_voltage_as_the_top's_electron_barrier_less_the_bottom's_interpolated_to_no_displacement_field_V": {"r²SCAN+rVV10": -0.16, "PBEsol": -0.14, "LDA": -0.15, "RPBE": -0.14, "TASK": -0.13, "the_methods_agree_in_sign": "yes"}, "mean_of_the_two_electron_barriers_upwards_less_downwards_eV": {"r²SCAN+rVV10": 0.03, "PBEsol": 0.05, "LDA": 0.06, "RPBE": 0.03, "TASK": 0.01, "the_methods_agree_in_sign": "too close to tell"}, "energy_polarised_upwards_less_downwards_J_per_m2": {"r²SCAN+rVV10": 0.16, "PBEsol": 0.2, "LDA": 0.19, "RPBE": 0.18, "the_methods_agree_in_sign": "yes", "PBEsol_on_a_finer_k-mesh": 0.2, "r²SCAN+rVV10_with_spin": 0.17}, "r²SCAN+rVV10_voltage_on_the_top_electrode_that_would_make_both_equally_stable_to_first_order_V": -0.16}, "what_the_change_does": {"about": "These are against the same capacitor with no change. The changed face was searched afresh, so they include any change in its reconstruction or registry, which can outweigh a small change's own effect.", "without_the_change": "It stays polar, with 90% of the bulk's polarisation across its middle, though at a face it became distorted.", "polarised_upwards": {"outcome": "It stays polar, with 89% of the bulk's polarisation across its middle, though at a face it became distorted.", "shift_of_the_top's_electron_barrier_eV": {"r²SCAN+rVV10": -0.12, "PBEsol": -0.08, "LDA": -0.07, "RPBE": -0.1, "TASK": -0.13, "the_methods_agree_in_sign": "yes"}}, "polarised_downwards": {"outcome": "It stays polar, with 94% of the bulk's polarisation across its middle, though at a face it became distorted.", "shift_of_the_top's_electron_barrier_eV": {"r²SCAN+rVV10": -0.12, "PBEsol": -0.13, "LDA": -0.14, "RPBE": -0.11, "TASK": -0.08, "the_methods_agree_in_sign": "yes"}}}, "polarised_upwards": {"outcome": "It stays polar, with 89% of the bulk's polarisation across its middle, though at a face it became distorted.", "between_the_outermost_cation_planes_A": 17.42, "barriers_at_the_bottom_and_top_eV": {"HSE06's edges on r²SCAN+rVV10's line-up": {"for_electrons": [1.41, 0.69], "for_holes": [4.35, 5.07]}, "r²SCAN+rVV10": {"for_electrons": [0.98, 0.27], "for_holes": [3.62, 4.34]}, "PBEsol": {"for_electrons": [0.83, 0.23], "for_holes": [3.2, 3.8]}, "LDA": {"for_electrons": [0.81, 0.22], "for_holes": [3.18, 3.76]}, "RPBE": {"for_electrons": [0.87, 0.22], "for_holes": [3.28, 3.93]}, "TASK": {"for_electrons": [1.18, 0.38], "for_holes": [4.15, 4.95]}, "PBEsol_on_a_finer_k-mesh": {"for_electrons": [0.8, 0.23], "for_holes": [3.24, 3.8]}, "r²SCAN+rVV10_with_spin": {"for_electrons": [0.94, 0.28], "for_holes": [3.66, 4.32]}}, "upward_field_in_the_film_MV_per_cm": {"r²SCAN+rVV10": -4.1, "PBEsol": -3.4, "LDA": -3.3, "RPBE": -3.7, "TASK": -4.6}, "r²SCAN+rVV10_in_the_middle": {"upward_polarisation_of_its_structure_at_no_field_uC_per_cm2": 48.7, "upward_displacement_field_uC_per_cm2": 46.8, "strain_across_the_film_percent": 0.1}, "r²SCAN+rVV10_cation_planes_from_the_bottom": {"height_A": [0.0, 2.49, 5.03, 7.56, 10.09, 12.62, 15.13, 17.42], "cations'_offset_above_their_layer's_anions_A": [null, 0.25, 0.26, 0.26, 0.26, 0.26, 0.18, null], "that_offset_in_the_bulk_A": [0.29, 0.29, 0.29, 0.29, 0.29, 0.29, 0.29, 0.29], "states_at_the_Fermi_level_per_eV_and_cation": [0.2, 0.015, 0.0021, 0.00062, 0.0021, 0.03, 0.077, 0.17], "nearest_phase_of_each_pair_of_neighbouring_layers": ["polar upwards", "polar upwards", "polar upwards", "polar upwards", "polar upwards", "polar upwards", "distorted"], "cations'_mean_Bader_charge_e": [2.18, 2.67, 2.67, 2.67, 2.67, 2.62, 2.54, 2.2]}, "r²SCAN+rVV10_interfaces": {"bottom": {"outermost_cations_to_the_electrode's_first_plane_A": 2.76, "that_plane's_buckling_A": 0.17, "outermost_non-metals'_heights_beyond_those_cations_A": {"O": [1.36, 1.42, 1.49, 1.5, 1.64, 1.69]}, "contacts_from_the_film_to_the_electrode": [{"pair": "O–Ti", "per_nm2": 22.7, "shortest_and_mean_A": [2.05, 2.15]}, {"pair": "Zr–Ti", "per_nm2": 13.9, "shortest_and_mean_A": [2.89, 3.46]}, {"pair": "Hf–Ti", "per_nm2": 12.6, "shortest_and_mean_A": [2.93, 3.39]}], "Bader_charge_of_the_electrode's_nearer_half_e_per_nm2": 5.67, "outermost_non-metals'_mean_Bader_charges_e": {"O": -1.4}, "search": "PET-MAD relaxed 192 structures, and DFT tried 4. In J/m² over the chosen one they had 0.05, 0.00, 0.08, 0.08 in r²SCAN+rVV10, roughly, and -0.01, 0.00, 0.02, 0.09 on PET-MAD."}, "top": {"outermost_cations_to_the_electrode's_first_plane_A": 2.66, "that_plane's_buckling_A": 0.36, "outermost_non-metals'_heights_beyond_those_cations_A": {"O": [0.99, 1.07, 1.14, 1.14, 1.68, 1.71]}, "contacts_from_the_film_to_the_electrode": [{"pair": "O–Al", "per_nm2": 12.6, "shortest_and_mean_A": [1.76, 1.89]}, {"pair": "Hf–Al", "per_nm2": 8.8, "shortest_and_mean_A": [2.77, 3.13]}, {"pair": "Zr–Al", "per_nm2": 8.8, "shortest_and_mean_A": [2.83, 3.13]}], "the_film_is_reconstructed_here": "Its atoms under the outermost cations lie up to 0.8 Å from the bulk's sites.", "Bader_charge_of_the_electrode's_nearer_half_e_per_nm2": 5.47, "outermost_non-metals'_mean_Bader_charges_e": {"O": -1.51}, "search": "PET-MAD relaxed 192 structures, and DFT tried 4. In J/m² over the chosen one they had 0.06, 0.08, 0.00, 0.07 in r²SCAN+rVV10, roughly, and -0.03, -0.00, 0.00, 0.01 on PET-MAD."}}, "r²SCAN+rVV10_structure": {"formula": "O96Hf24Zr24Al10N30Ti30", "cell_A": [[5.245, 0.0, 0.0], [0.005, 15.105, 0.0], [0.021, 4.409, 29.926]], "only_these_atoms_are_printed": "those from 0.7 Å inside the outermost cations' planes to 3.7 Å outside", "atoms_x_y_z_A": "Ti 3.45 12.07 -2.84; Ti 0.80 10.49 -2.82; Ti 0.72 4.52 -2.80; Ti 0.63 13.56 -2.78; Ti 3.37 2.93 -2.75; Ti 3.26 15.03 -2.75; Ti 3.36 5.99 -2.74; Ti 0.69 1.47 -2.73; Ti 0.76 7.54 -2.69; Ti 3.26 9.04 -2.67; O 1.68 12.07 -1.69; O 4.30 10.64 -1.64; O 4.21 1.31 -1.50; O 1.44 15.00 -1.49; O 4.10 13.55 -1.42; O 1.46 9.11 -1.36; Hf 5.09 14.98 -0.05; Zr 2.55 2.40 -0.03; Zr 2.52 7.49 -0.02; Hf 5.17 4.90 0.00; Hf 5.17 9.81 0.03; Zr 2.58 12.48 0.08; Hf 5.04 12.21 17.37; Zr 2.39 0.01 17.38; Zr 2.43 10.11 17.38; Hf 5.08 7.22 17.42; Hf 5.16 2.30 17.48; Zr 2.53 4.93 17.51; O 3.38 6.67 18.42; O 0.80 5.75 18.49; O 1.33 11.42 18.56; O 3.94 10.93 18.56; O 5.06 13.36 19.10; O 2.47 8.99 19.13; Al 0.79 14.91 19.89; Al 3.40 1.31 19.97; Al 3.38 7.52 20.02; Al 0.79 8.79 20.03; Al 3.43 13.58 20.05; Al 0.74 2.78 20.09; Al 3.39 4.28 20.12; Al 0.71 12.02 20.18; Al 3.33 10.36 20.20; Al 0.73 5.86 20.25; N 4.24 5.88 21.00; N 1.61 4.34 21.03; N 1.66 1.34 21.04; N 1.66 7.34 21.04; N 4.30 14.98 21.06; N 1.66 13.43 21.07; N 4.20 11.91 21.08; N 1.56 10.43 21.08; N 4.23 2.84 21.11; N 4.26 8.91 21.11"}}, "polarised_downwards": {"outcome": "It stays polar, with 94% of the bulk's polarisation across its middle, though at a face it became distorted.", "between_the_outermost_cation_planes_A": 17.44, "barriers_at_the_bottom_and_top_eV": {"HSE06's edges on r²SCAN+rVV10's line-up": {"for_electrons": [0.8, 1.23], "for_holes": [4.94, 4.5]}, "r²SCAN+rVV10": {"for_electrons": [0.37, 0.81], "for_holes": [4.2, 3.77]}, "PBEsol": {"for_electrons": [0.31, 0.66], "for_holes": [3.7, 3.35]}, "LDA": {"for_electrons": [0.3, 0.61], "for_holes": [3.66, 3.34]}, "RPBE": {"for_electrons": [0.31, 0.71], "for_holes": [3.81, 3.41]}, "TASK": {"for_electrons": [0.48, 1.07], "for_holes": [4.83, 4.24]}, "PBEsol_on_a_finer_k-mesh": {"for_electrons": [0.31, 0.66], "for_holes": [3.7, 3.35]}, "r²SCAN+rVV10_with_spin": {"for_electrons": [0.38, 0.79], "for_holes": [4.19, 3.78]}}, "upward_field_in_the_film_MV_per_cm": {"r²SCAN+rVV10": 2.5, "PBEsol": 2.0, "LDA": 1.8, "RPBE": 2.3, "TASK": 3.4}, "r²SCAN+rVV10_in_the_middle": {"upward_polarisation_of_its_structure_at_no_field_uC_per_cm2": -51.5, "upward_displacement_field_uC_per_cm2": -50.4, "strain_across_the_film_percent": 0.2}, "r²SCAN+rVV10_cation_planes_from_the_bottom": {"height_A": [0.0, 2.3, 4.82, 7.35, 9.88, 12.41, 14.95, 17.44], "cations'_offset_above_their_layer's_anions_A": [null, -0.18, -0.27, -0.27, -0.27, -0.27, -0.26, null], "that_offset_in_the_bulk_A": [-0.29, -0.29, -0.29, -0.29, -0.29, -0.29, -0.29, -0.29], "states_at_the_Fermi_level_per_eV_and_cation": [0.26, 0.058, 0.016, 0.0014, 0.00037, 0.0014, 0.012, 0.2], "nearest_phase_of_each_pair_of_neighbouring_layers": ["distorted", "polar downwards", "polar downwards", "polar downwards", "polar downwards", "polar downwards", "polar downwards"], "cations'_mean_Bader_charge_e": [1.93, 2.54, 2.63, 2.67, 2.67, 2.67, 2.67, 2.33]}, "r²SCAN+rVV10_interfaces": {"bottom": {"outermost_cations_to_the_electrode's_first_plane_A": 2.61, "that_plane's_buckling_A": 0.18, "outermost_non-metals'_heights_beyond_those_cations_A": {"O": [1.24, 1.26, 1.26, 1.26, 1.46, 1.56]}, "contacts_from_the_film_to_the_electrode": [{"pair": "O–Ti", "per_nm2": 22.7, "shortest_and_mean_A": [2.06, 2.16]}, {"pair": "Hf–Ti", "per_nm2": 12.6, "shortest_and_mean_A": [2.89, 3.25]}, {"pair": "Zr–Ti", "per_nm2": 13.9, "shortest_and_mean_A": [2.91, 3.36]}], "the_film_is_reconstructed_here": "Its atoms under the outermost cations lie up to 0.9 Å from the bulk's sites.", "Bader_charge_of_the_electrode's_nearer_half_e_per_nm2": 5.62, "outermost_non-metals'_mean_Bader_charges_e": {"O": -1.42}, "search": "PET-MAD relaxed 192 structures, and DFT tried 4. In J/m² over the chosen one they had 0.00, 0.08, 0.08, 0.11 in r²SCAN+rVV10, roughly, and 0.00, 0.01, 0.04, 0.08 on PET-MAD."}, "top": {"outermost_cations_to_the_electrode's_first_plane_A": 2.69, "that_plane's_buckling_A": 0.21, "outermost_non-metals'_heights_beyond_those_cations_A": {"O": [1.15, 1.45, 1.49, 1.73, 1.76, 1.77]}, "contacts_from_the_film_to_the_electrode": [{"pair": "O–Al", "per_nm2": 17.7, "shortest_and_mean_A": [1.82, 1.96]}, {"pair": "Zr–Al", "per_nm2": 10.1, "shortest_and_mean_A": [2.89, 3.18]}, {"pair": "Hf–Al", "per_nm2": 8.8, "shortest_and_mean_A": [2.98, 3.17]}], "Bader_charge_of_the_electrode's_nearer_half_e_per_nm2": 6.81, "outermost_non-metals'_mean_Bader_charges_e": {"O": -1.56}, "search": "PET-MAD relaxed 192 structures, and DFT tried 4. In J/m² over the chosen one they had 0.00, 0.03, 0.07, 0.10 in r²SCAN+rVV10, roughly, and 0.00, 0.00, 0.03, 0.04 on PET-MAD."}}, "r²SCAN+rVV10_structure": {"formula": "O96Hf24Zr24Ti30N30Al10", "cell_A": [[5.245, 0.0, 0.0], [0.005, 15.105, 0.0], [0.508, -0.91, 29.855]], "only_these_atoms_are_printed": "those from 0.7 Å inside the outermost cations' planes to 3.7 Å outside", "atoms_x_y_z_A": "N 0.24 9.04 -3.69; N 2.91 7.50 -3.67; Ti 3.82 15.05 -2.71; Ti 1.14 7.54 -2.68; Ti 1.13 1.55 -2.65; Ti 1.06 13.54 -2.62; Ti 3.81 5.96 -2.62; Ti 3.75 9.01 -2.61; Ti 3.57 3.01 -2.60; Ti 3.63 12.05 -2.57; Ti 1.12 10.55 -2.54; Ti 1.07 4.53 -2.53; O 2.01 15.08 -1.56; O 4.58 1.48 -1.46; O 1.96 12.06 -1.26; O 4.48 13.74 -1.26; O 4.55 4.32 -1.26; O 1.92 3.02 -1.24; Zr 2.75 4.90 -0.12; Hf 0.21 12.35 -0.04; Zr 2.72 10.02 -0.03; Hf 0.21 2.69 -0.01; Hf 0.11 7.64 0.02; Zr 3.06 14.94 0.19; O 1.87 14.18 16.76; Hf 0.08 5.06 17.29; Hf 0.11 0.08 17.44; Zr 2.82 12.48 17.44; Zr 2.74 2.37 17.45; Zr 2.86 7.41 17.49; Hf 0.17 9.99 17.50; O 3.93 5.92 18.59; O 3.81 0.78 18.88; O 1.18 1.87 18.93; O 0.78 4.73 19.17; O 0.70 14.32 19.20; O 3.37 3.40 19.20; Al 4.19 11.26 20.03; Al 1.64 12.75 20.07; Al 1.57 6.55 20.08; Al 4.28 4.96 20.10; Al 1.56 9.67 20.12; Al 4.26 14.22 20.14; Al 4.21 8.21 20.14; Al 1.68 3.49 20.15; Al 4.18 2.05 20.23; Al 1.53 0.59 20.24; N 5.11 6.63 21.07; N 5.13 12.65 21.11; N 2.53 14.22 21.12; N 2.53 5.11 21.12; N 2.50 11.14 21.13"}}, "notes_on_the_results": {"doubts": ["With the film polarised upwards, the top face's electron barrier hardly rises from PBEsol to r²SCAN+rVV10, though the gap does, so electrons in the film probably pin it, and its value with HSE06's edges may be too high."]}, "run_times": ["r²SCAN+rVV10 relaxation of the film's bulk crystal in VASP (12 atoms): 974 s on 32 vCPUs (AMD EPYC).", "r²SCAN+rVV10, PBEsol, LDA, RPBE, TASK band edges of the film's bulk crystal in VASP (12 atoms): 110 s on 32 vCPUs (AMD EPYC).", "HSE06 band edges of the film's bulk crystal in VASP (12 atoms): 2,856 s on 32 vCPUs (AMD EPYC).", "r²SCAN+rVV10 Berry phases and PBEsol optical permittivity of the film's bulk crystal in VASP (12 atoms): 1,084 s on 32 vCPUs (AMD EPYC).", "r²SCAN+rVV10 relaxation of an electrode's bulk crystal in VASP (8 atoms): 752 s on 16 vCPUs (AMD EPYC).", "search for an interface's structure with the learned potential PET-MAD, 4 runs (142 atoms): 781 to 1,378 s each on 32 vCPUs (AMD EPYC).", "first relaxation of a capacitor with the learned potential PET-MAD, 18 runs (178 to 214 atoms): 16 to 47 s each on 8 vCPUs (AMD EPYC, Intel Xeon).", "r²SCAN+rVV10 relaxation of a capacitor in VASP, with steps from PET-MAD, 21 runs (178 to 214 atoms): 2,528 to 15,511 s each on 32 vCPUs (AMD EPYC, Intel Xeon).", "r²SCAN+rVV10 single point of a capacitor in VASP, with Bader charges by critic2, 3 runs (214 atoms): 1,647 to 3,173 s each on 32 vCPUs (AMD EPYC).", "PBEsol, LDA, RPBE single points of a capacitor in VASP, 3 runs (214 atoms): 2,857 to 4,064 s each on 32 vCPUs (AMD EPYC, Intel Xeon).", "PBEsol single point of a capacitor in VASP, 3 runs (214 atoms): 3,073 to 4,594 s each on 32 vCPUs (AMD EPYC, Intel Xeon).", "r²SCAN+rVV10 single point of a capacitor with spin in VASP, 3 runs (214 atoms): 5,078 to 5,934 s each on 32 vCPUs (AMD EPYC).", "TASK single point of a capacitor in VASP, 3 runs (214 atoms): 1,863 to 2,345 s each on 32 vCPUs (AMD EPYC).", "r²SCAN+rVV10 band edges and Berry phase of a crystal that repeats the film's middle in VASP, 3 runs (12 atoms): 80 to 104 s each on 32 vCPUs (AMD EPYC, Intel Xeon)."]}